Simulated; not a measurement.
{"formula": "ScTiSnC", "space_group": "P6_3mc", "property": "electric field gradients and quadrupole couplings", "method": {"name": "r²SCAN", "program": "dft", "known_error": "In our tests on 74 crystals, 83 quadrupole couplings of various elements lay typically 10% from the measured ones, and within 25% four times in five, though small ones can be far off."}, "notes": ["The gradients are for atoms at rest. Vzz is the tensor's principal value of largest size. A coupling is the size of eQVzz/h, for the isotope's tabulated quadrupole moment Q (Stone, IAEA, INDC(NDS)-0833, 2021).", "Spin–orbit coupling is left out, which can move the gradients at and beside Sn. In our tests it moved some heavy elements' by next to nothing, and Bi's in Bi₂Se₃ by over half."], "caution": "Some of these results are doubtful; see the notes after them.", "values": {"sites": {"Sc": {"Vzz_1e21_V_per_m2": 1.54, "asymmetry": 0.0, "Vzz_axis": "along c", "isotope": "45Sc", "quadrupole_coupling_size_MHz": 8.19, "highest_NQR_line_MHz": 1.76}, "Ti": {"Vzz_1e21_V_per_m2": 1.61, "asymmetry": 0.0, "isotope": "49Ti", "quadrupole_coupling_size_MHz": 9.59, "highest_NQR_line_MHz": 2.06}, "Sn": {"Vzz_1e21_V_per_m2": -33.1, "asymmetry": 0.0}, "C": {"Vzz_1e21_V_per_m2": 0.29, "asymmetry": 0.0}}}, "structure": {"cell": {"a": 3.25, "c": 14.305}, "sites": [["Sc", "2b", "1/3", "2/3", 0], ["Ti", "2b", "1/3", "2/3", 0.337], ["Sn", "2b", "1/3", "2/3", 0.6752], ["C", "2a", 0, 0, 0.4104]], "relaxed_in": "r²SCAN", "starting_structure": "a calculated one from the Open Quantum Materials Database"}, "ground_state": {"method": "r²SCAN", "program": "dft", "energy_above_hull_meV_per_atom": 44, "magnetic_order": "none"}, "notes_on_the_results": {"notes": ["At Ti, Sn and C, a coarser mesh of k-points may change the gradient by up to a quarter, or by 0.04 × 10²¹ V/m² where it is small."]}, "run_times": {"this_property": ["r²SCAN single point with electric field gradients (8 atoms, 3,750 k-points): 19 s on 16 vCPUs (AMD EPYC).", "r²SCAN single point with electric field gradients (8 atoms, 2,000 k-points): 33 s on 4 vCPUs (AMD EPYC).", "Together these used 7.3 vCPU-minutes."]}}